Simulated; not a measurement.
{"formula": "In2Ti3S8", "space_group": "C2/m", "property": "relaxed structure and formation energy", "method": {"name": "r²SCAN", "program": "dft", "known_error": "On compounds other than oxides and halides in our tests, it missed measured formation enthalpies by 0.06 eV per atom and volumes by 1.6% on average. Its competing phases and elements may have used any of our builds. Put on one zero, their energies agreed within 0.13 meV per atom in nine of ten, but about one magnetic run in fifty ended in another state."}, "notes": ["A learned potential took the relaxation's first steps, and DFT finished it. No distortion of lower symmetry was looked for, except any that an order of spins or orbitals brings, so the crystal may be unstable against one.", "The hull is built from a list of measured and predicted phases of these elements, in the same method. Most of those were relaxed by a learned potential and then loosely by DFT, which in a few left the potential's cell as it was.", "In our tests the cohesive energies of 22 transition metals missed by 0.4 eV per atom on average, and a compound carries its elements' errors in proportion.", "A label such as Ti1 counts that element's sites, in the structure's order.", "The formation energy is relative to tetragonal In, ω-Ti (lower in r²SCAN than its usual form) and orthorhombic S₈.", "Our list of phases has no other structure of this formula, so none was compared.", "r²SCAN can give a metal moments that are too large, or that the real one lacks, and can choose the wrong order."], "caution": "Some of these results are doubtful; see the notes after them.", "values": {"formation_energy_eV_per_atom": -1.208, "energy_above_hull_meV_per_atom": 64, "cohesive_energy_eV_per_atom": 4.48, "band_gap_eV": 0.0, "states_at_fermi_level_per_eV_per_atom": 0.08, "unenhanced_sommerfeld_coefficient_mJ_per_K2_per_mol_of_atoms": 0.19, "density_g_per_cm3": 3.77, "volume_Å3_per_atom": 21.36, "magnetic_order": "antiferromagnetic", "kind_of_order_is_decided_in_this_method": true, "net_moment_μB_per_formula_unit": 0.0, "dimensions_of_bonding": 3, "is_polar": false, "nearest_neighbours_Å": {"Ti–S": 2.38, "In–S": 2.45}, "neighbours": {"In": "4 S (2 at 2.45, 1 at 2.50 and 1 at 2.51 Å) [InS₄ tetrahedron, angles 103 to 111°]", "Ti1": "6 S (4 at 2.45 and 2 at 2.48 Å) [TiS₆ octahedron, angles 83 to 97°]", "Ti2": "6 S (2 at 2.38, 2 at 2.44 and 2 at 2.62 Å) [TiS₆ octahedron, angles 79 to 101°]", "S1": "3 Ti (1 at 2.48 and 2 at 2.62 Å) and 1 In at 2.51 Å", "S2": "2 Ti at 2.38 Å and 1 In at 2.50 Å", "S3": "2 Ti at 2.44 and 2.45 Å and 1 In at 2.45 Å"}, "shortest_distances_of_other_pairs_Å": {"Ti–Ti": 3.27}, "lowest_mixture_of_other_formulas": [{"formula": "Ti7S12", "space_group": "P-1", "share_of_atoms": 0.487, "formation_energy_eV_per_atom": -1.574, "structure_is_from": "the Materials Project"}, {"formula": "In2S3", "space_group": "I4_1/amd", "share_of_atoms": 0.385, "formation_energy_eV_per_atom": -0.767, "structure_is_from": "the Materials Project"}, {"formula": "Ti2S3", "space_group": "Cc", "share_of_atoms": 0.128, "formation_energy_eV_per_atom": -1.641, "structure_is_by_analogy": true}], "energy_above_that_mixture_meV_per_atom": 64}, "structure": {"cell": {"a": 12.808, "b": 7.315, "c": 6.305, "beta": 109.93}, "sites": [["In", "4i", 0.3161, 0, 0.8618], ["Ti", "2a", 0, 0, 0], ["Ti", "4h", 0, 0.2762, 0.5], ["S", "4i", 0.1076, 0, 0.74], ["S", "4i", 0.3739, 0, 0.2823], ["S", "8j", 0.1147, 0.2248, 0.2664]], "relaxed_in": "r²SCAN", "before_relaxation": {"source": "a calculated one from the Alexandria database", "space_group": "C2/m", "cell": {"a": 13.008, "b": 7.289, "c": 6.301, "beta": 109.56}, "sites": [["In", "4i", 0.3192, 0, 0.8729], ["Ti", "2a", 0, 0, 0], ["Ti", "4h", 0, 0.2674, 0.5], ["S", "4i", 0.1089, 0, 0.7452], ["S", "4i", 0.3753, 0, 0.296], ["S", "8j", 0.1131, 0.222, 0.2653]]}}, "notes_on_the_results": {"notes": ["The states at the Fermi level are averaged over about 0.1 eV. Its bands overlap so little that this average may be what gives it most of them, so they and the Sommerfeld coefficient are only rough.", "Through its 4 S, In shares corners with 9 Ti. Through its 6 S, each Ti shares edges with 4 Ti, and corners with 6 In.", "It has no gap, as the valence and conduction bands overlap, by at least 0.06 eV.", "Its bands, in r²SCAN, touch or overlap only slightly, and that functional can close a real gap."]}, "run_times": {"relaxation_and_ground_state": ["The learned potential PET-MAD, first guess at the structure, which DFT may not use (13 atoms): 11 s on 4 vCPUs (AMD EPYC).", "r²SCAN single point, 2 runs (13 atoms): 12 s (48 k-points, spin-polarised) and 17 s (135 k-points, light settings) on 4 vCPUs.", "r²SCAN single point, 19 runs (spin-polarised): from 10 s (13 atoms, 144 k-points, light settings) to 44 s (26 atoms, 192 k-points) on 16 vCPUs (Intel Xeon), summing to 7.4 min.", "r²SCAN relaxation (13 atoms, 135 k-points, spin-polarised, 7 steps): 31 s on 16 vCPUs (Intel Xeon).", "r²SCAN single point with band energies, 3 runs (26 atoms, 192 k-points, spin-polarised): from 76 s (bands at 25 k-points) to 84 s (bands at 10 k-points) on 16 vCPUs (Intel Xeon), summing to 4.0 min.", "Together these used 3.2 vCPU-hours."]}}